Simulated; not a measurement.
{"formula": "CaMg5Sn2", "space_group": "Immm", "property": "Mössbauer parameters", "of": {"nucleus": "119Sn"}, "method": {"name": "r²SCAN", "program": "dft", "known_error": "In our tests its isomer shifts missed 27 measured ones by 0.12 mm/s on average, and its splittings were typically a quarter off, and too large for tin(II)."}, "notes": ["The parameters are for atoms at rest. Velocities are for the γ ray of 23.87 keV. The splitting has the sign of eQVzz, for the excited level's tabulated quadrupole moment Q of −132 mb (Stone, IAEA, INDC(NDS)-0833, 2021).", "The isomer shift is against CaSnO₃ or SnO₂, from the density at the nucleus by a straight line that is fitted to the measured shifts of 27 sites. How well it ranks similar crystals hasn't been tested.", "Spin–orbit coupling is left out, which can move the gradients at and beside Sn. In our tests it moved some heavy elements' by next to nothing, and Bi's in Bi₂Se₃ by over half."], "values": {"sites": {"Sn": {"isomer_shift_mm_per_s": 1.88, "quadrupole_splitting_mm_per_s": 0.42, "Vzz_1e21_V_per_m2": -4.75, "asymmetry": 0.69, "Vzz_axis": "along a"}}}, "structure": {"cell": {"a": 4.454, "b": 8.533, "c": 10.792}, "sites": [["Ca", "2a", 0, 0, 0], ["Mg", "2d", 0.5, 0, 0.5], ["Mg", "8l", 0, 0.1808, 0.3546], ["Sn", "4j", 0.5, 0, 0.23]], "relaxed_in": "r²SCAN", "starting_structure": "a calculated one from the Alexandria database"}, "ground_state": {"method": "r²SCAN", "program": "dft", "energy_above_hull_meV_per_atom": 84, "magnetic_order": "none"}, "notes_on_the_results": {"notes": ["By Löwdin's projections, Sn's valence shell holds 1.69 s and 4.33 p electrons, of which the p orbital along the axis of Vzz holds 1.48 electrons, and the two across it 1.43 each on average. These counts move charge from anions to cations, so they compare only between sites with like neighbours, and to about 0.03 electron. In our tests an imbalance of under 0.2 electron followed the gradient poorly. In a few test crystals an s electron was worth about +3.6 mm/s of shift, and a p electron −0.4."]}, "run_times": {"this_property": ["r²SCAN single point with electric field gradients, 2 runs (8 atoms): 11 s (1,080 k-points) and 19 s (2,160 k-points) on 16 vCPUs (AMD EPYC).", "r²SCAN single point (8 atoms, 540 k-points): 25 s on 4 vCPUs (AMD EPYC).", "Together these used 9.7 vCPU-minutes."]}}